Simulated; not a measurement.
{"formula": "FeRu6Al5", "space_group": "Cmmm", "property": "orbital make-up of the electronic states", "method": {"name": "r²SCAN, with Löwdin's projections of the states", "program": "our DFT code", "known_error": "In our tests on 61 crystals, our DFT code and VASP agreed within 0.05 eV on a centre and 1 point on a share nine times in ten, but another choice of orbitals often changes a share by 10 to 60% of itself, and typically moves a centre by 0.1 eV, or by 0.3 for an early metal's d and 0.7 for a metal's p."}, "notes": ["Our DFT code projects the states on free atoms' orbitals, made orthogonal by Löwdin's method, and our own script averages over energy, so counts and shares are approximate.", "A shell's centre is the mean energy of the middle 80% of its filled states, over all its element's atoms, and its marks are the means around their 10% and 90% points. Its count includes its share of the bonds, so a formally empty shell has one too.", "Energies are from the Fermi level, and states are counted down to −12 eV, or −17 for Al 3p. A shell may have gaps between its marks, so its centre is a mean and needn't be a level. Weight in a distant band can pull a mark far out, and the centre too.", "Densities of states are of both spins, and are converged to about 5%, except beside narrow peaks and in dips. Those at the Fermi level are averaged over about 0.1 eV, so beside a steep edge they take in its tail.", "The rest of the states lies in shells that aren't named, such as most elements' outer s, or in no orbital, as between the atoms. Most metals' empty p shells aren't projected on, so their neighbours' counts and shares take in part of that weight.", "The remaining notes are on the crystal's structure and ground state.", "r²SCAN puts the magnetic metals Cr, Fe and Co too low in energy beside many of their compounds, so one that has been made can seem unstable, most of all where that element is among its competing phases.", "r²SCAN can give a metal moments that are too large, or that the real one lacks, and can choose the wrong order."], "structure": {"cell": {"a": 4.208, "b": 12.625, "c": 5.95}, "sites": [["Fe", "2a", 0, 0, 0], ["Ru", "4l", 0, 0.5, 0.2463], ["Ru", "8n", 0, 0.1649, 0.2498], ["Al", "2d", 0, 0, 0.5], ["Al", "4i", 0, 0.3324, 0], ["Al", "4j", 0, 0.3342, 0.5]], "relaxed_in": "r²SCAN", "starting_structure": "a guess, made by putting other elements into another crystal's structure, and relaxing or resizing it with learned potentials"}, "values": {"filled_shells": {"Fe 3d": {"electrons_per_atom": 6.4, "centre_eV": -3.36, "lower_mark_eV": -5.0, "upper_mark_eV": -1.4}, "Ru 4d": {"electrons_per_atom": 7.6, "centre_eV": -2.27, "lower_mark_eV": -4.9, "upper_mark_eV": -0.5}, "Al 3p": {"electrons_per_atom": 2.0, "centre_eV": -3.69, "lower_mark_eV": -6.9, "upper_mark_eV": -1.0}}, "states_at_the_fermi_level_per_eV_per_atom": 0.65, "mean_states_per_eV_per_atom_in_ranges_from_the_fermi_level": {"−1.5 to 0 eV": 1.11, "−0.3 to 0 eV": 0.77, "0 to 0.3 eV": 0.58, "0 to 1.5 eV": 0.38}, "shares_at_the_fermi_level_percent": {"Ru 4d": 81, "Al 3p": 9, "Fe 3d": 5, "the rest": 5}, "states_at_the_fermi_level_per_eV_per_atom_of_its_element": {"Fe 3d": 0.38, "Ru 4d": 1.07, "Al 3p": 0.13}}, "ground_state": {"method": "r²SCAN", "program": "our DFT code", "energy_above_hull_meV_per_atom": 4, "magnetic_order": "antiferromagnetic"}, "notes_on_the_results": {"notes": ["Within 1.5 eV of the Fermi level the density of states, per eV and atom and averaged over about 0.1 eV, is highest (1.48) at −1.05 eV. It stays above half of that from −2.43 to −0.12 eV, which reaches beyond those 1.5 eV. Within 1.5 eV of the Fermi level it is lowest (0.27) at +0.55 eV."]}, "run_times": {"this_property": ["Our DFT code, r²SCAN single point with density of states (24 atoms, 9×9×9 k-mesh, 17×17×17 k-mesh for the density of states, spin-polarised): 7.8 min on 16 vCPUs (AMD EPYC)."]}}